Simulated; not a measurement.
{"formula": "Fe4OF7", "space_group": "Cc", "property": "electric field gradients and quadrupole couplings", "method": {"name": "r²SCAN+U (U = 2.5 eV on Fe)", "program": "dft", "known_error": "In our tests on 74 crystals, none a known magnet or with a U, 83 quadrupole couplings lay typically 10% from the measured ones, but small ones can be far off, and in four salts with nearly degenerate d orbitals Fe's Mössbauer splittings were mostly 1.6 to 3 times too large."}, "notes": ["The gradients are for atoms at rest. Vzz is the tensor's principal value of largest size. A coupling is the size of eQVzz/h, for the isotope's tabulated quadrupole moment Q (Stone, IAEA, INDC(NDS)-0833, 2021). A site's number counts its element's sites in the structure's order.", "The gradients are those of the magnetic state, whose order, uneven filling of the orbitals or slight distortion can give a site a gradient or an asymmetry that the structure's symmetry forbids. Where it makes a site's atoms differ, the largest is given. An NQR line leaves out the hyperfine field of that order, which would split it.", "The remaining notes are on the crystal's structure and ground state.", "In our tests on five chlorides and bromides, the gap in r²SCAN with a U was up to 1.5 eV too narrow. We have tested no fluoride, whose gap may be several eV too narrow.", "r²SCAN+U can choose the wrong magnetic order, or give one to a crystal that really has none."], "caution": "Some of these results are doubtful; see the notes after them.", "structure": {"cell": {"a": 6.482, "b": 18.831, "c": 5.706, "beta": 124.64}, "sites": [["Fe", "4a", 0, 0.0658, 0], ["Fe", "4a", 0.008, 0.1847, 0.5537], ["Fe", "4a", 0.4809, 0.0674, 0.0155], ["Fe", "4a", 0.4859, 0.1875, 0.5207], ["O", "4a", 0.1335, 0.1111, 0.8376], ["F", "4a", 0.1399, 0.1326, 0.3282], ["F", "4a", 0.1424, 0.3618, 0.8229], ["F", "4a", 0.1569, 0.3911, 0.3194], ["F", "4a", 0.33, 0.2605, 0.2207], ["F", "4a", 0.3295, 0.0126, 0.2346], ["F", "4a", 0.3481, 0.4858, 0.7118], ["F", "4a", 0.3613, 0.2382, 0.7465]], "relaxed_in": "r²SCAN+U (U = 2.5 eV on Fe)", "starting_structure": "a calculated one from the Alexandria database"}, "values": {"sites": {"Fe1": {"Vzz_1e21_V_per_m2": -10.3, "asymmetry": 0.27}, "Fe2": {"Vzz_1e21_V_per_m2": 13.3, "asymmetry": 0.23}, "Fe3": {"Vzz_1e21_V_per_m2": 15.4, "asymmetry": 0.54}, "Fe4": {"Vzz_1e21_V_per_m2": 18.0, "asymmetry": 0.16}, "O": {"Vzz_1e21_V_per_m2": -3.73, "asymmetry": 0.16, "Vzz_axis": "at 90° to its shortest bond (to Fe)", "isotope": "17O", "quadrupole_coupling_size_MHz": 2.31, "highest_NQR_line_MHz": 0.689}, "F1": {"Vzz_1e21_V_per_m2": 6.8, "asymmetry": 0.94}, "F2": {"Vzz_1e21_V_per_m2": -6.1, "asymmetry": 0.69}, "F3": {"Vzz_1e21_V_per_m2": -6.72, "asymmetry": 0.59}, "F4": {"Vzz_1e21_V_per_m2": -6.07, "asymmetry": 0.59}, "F5": {"Vzz_1e21_V_per_m2": 6.77, "asymmetry": 0.94}, "F6": {"Vzz_1e21_V_per_m2": -7.13, "asymmetry": 0.61}, "F7": {"Vzz_1e21_V_per_m2": -6.08, "asymmetry": 0.76}}}, "ground_state": {"method": "r²SCAN+U", "program": "dft", "energy_above_hull_meV_per_atom": 38, "magnetic_order": "antiferromagnetic"}, "notes_on_the_results": {"notes": ["By Löwdin's projections, O's p orbital along the axis of Vzz holds 1.78 electrons, and the two across it 1.70 each on average. These counts move charge from anions to cations, so they compare only between sites with like neighbours, and to about 0.03 electron. In our tests an imbalance of under 0.2 electron followed the gradient poorly.", "Where the asymmetry is near 1, Vzz's sign and axis say little.", "The remaining notes are on the crystal's structure and ground state.", "Another structure of this formula, one from the Materials Project in space group Cm, lies 7 meV per atom below the crystal.", "The electrons with a U may settle in several states, and this is the lowest that a search found in this cell."]}, "run_times": {"this_property": ["r²SCAN+U single point with electric field gradients (48 atoms, 64 k-points, spin-polarised): 9.5 min on 16 vCPUs (Intel Xeon).", "r²SCAN+U single point (48 atoms, 64 k-points, spin-polarised): 11 min on 16 vCPUs (Intel Xeon).", "Together these used 5.4 vCPU-hours."]}}